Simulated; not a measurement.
{"formula": "Mg3Zn2", "space_group": "Immm", "property": "relaxed structure and formation energy", "method": {"name": "r²SCAN", "program": "dft", "known_error": "On alloys and other crystals with few anions or none in our tests, it missed measured formation enthalpies by 0.05 eV per atom and volumes by 1.5% on average. Its competing phases and elements may have used any of our builds. Put on one zero, their energies agreed within 0.13 meV per atom in nine of ten, but about one magnetic run in fifty ended in another state."}, "notes": ["A learned potential took the relaxation's first steps, and DFT finished it. No distortion of lower symmetry was looked for, except any that an order of spins or orbitals brings, so the crystal may be unstable against one.", "The hull is built from a list of measured and predicted phases of these elements, in the same method. Most of those were relaxed by a learned potential and then loosely by DFT, which in a few left the potential's cell as it was.", "The states at the Fermi level are averaged over about 0.1 eV.", "A label such as Mg1 counts that element's sites, in the structure's order.", "The formation energy is relative to hcp Mg and hcp Zn."], "structure": {"cell": {"a": 4.451, "b": 5.516, "c": 7.767}, "sites": [["Mg", "2a", 0, 0, 0], ["Mg", "4j", 0.5, 0, 0.3061], ["Zn", "4h", 0, 0.2236, 0.5]], "relaxed_in": "r²SCAN", "before_relaxation": {"source": "a calculated one from the Alexandria database", "space_group": "Immm", "cell": {"a": 4.473, "b": 5.534, "c": 7.937}, "sites": [["Mg", "2a", 0, 0, 0], ["Mg", "4j", 0.5, 0, 0.3057], ["Zn", "4h", 0, 0.2262, 0.5]]}}, "values": {"formation_energy_eV_per_atom": -0.06, "energy_above_hull_meV_per_atom": 39, "cohesive_energy_eV_per_atom": 1.68, "band_gap_eV": 0.0, "states_at_fermi_level_per_eV_per_atom": 0.27, "unenhanced_sommerfeld_coefficient_mJ_per_K2_per_mol_of_atoms": 0.64, "density_g_per_cm3": 3.55, "volume_Å3_per_atom": 19.07, "magnetic_order": "none", "dimensions_of_bonding": 3, "is_polar": false, "nearest_neighbours_Å": {"Zn–Zn": 2.47, "Mg–Zn": 2.7}, "neighbours": {"Mg1": "4 Zn at 2.70 Å and 8 Mg (4 at 3.14 and 4 at 3.26 Å)", "Mg2": "6 Zn (2 at 2.82 and 4 at 2.96 Å) and 5 Mg (1 at 3.01, 2 at 3.14 and 2 at 3.26 Å)", "Zn": "2 Zn at 2.47 and 3.05 Å and 8 Mg (2 at 2.70, 2 at 2.82 and 4 at 2.96 Å)"}, "lowest_mixture_of_other_formulas": [{"formula": "MgZn2", "space_group": "P6_3/mmc", "share_of_atoms": 0.6, "formation_energy_eV_per_atom": -0.165, "structure_is_from": "the Materials Project"}, {"formula": "Mg", "share_of_atoms": 0.4}], "energy_above_that_mixture_meV_per_atom": 39}, "notes_on_the_results": {"notes": ["Another structure of this formula, one built by analogy with a form of Ca₃Cd₂, in space group P4_2/mnm, lies 35 meV per atom below the crystal. That structure has a formation energy of −0.095 eV per atom and 18.7 Å³ per atom, and is listed with 20 atoms in its primitive cell. On its own mesh of k-points, that structure's gap is zero in r²SCAN.", "The relaxed crystal is itself among the listed phases, one from Alexandria.", "No lower state came from starting with parallel spins."]}, "run_times": {"relaxation_and_ground_state": ["The learned potential PET-MAD, first guess at the structure, which DFT may not use (5 atoms): 9 s on 4 vCPUs (AMD EPYC).", "r²SCAN single point, 5 runs (5 atoms): from 7 s (384 k-points, light settings) to 12 s (1,152 k-points) on 4 vCPUs (AMD EPYC), summing to 48 s.", "r²SCAN relaxation (5 atoms, 576 k-points, 5 steps): 16 s on 4 vCPUs (AMD EPYC).", "r²SCAN relaxation (5 atoms, 1,152 k-points, 4 steps): 6 s on 16 vCPUs (AMD EPYC).", "r²SCAN single point with band energies (5 atoms, 576 k-points, bands at 356 k-points): 17 s on 4 vCPUs (AMD EPYC).", "Together these used 7.6 vCPU-minutes."]}}